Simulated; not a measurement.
{"step": "AlH(CH3)2I* → Al(CH3)2I* + H*", "face": "Al₃Ti(110)", "about": "Part of a network of reactions for the thermal atomic layer deposition of Al3Ti on itself. The slab was cut from the crystal at rev-vdW-DF2's lattice (a = 3.833, c = 8.610 Å), and is 8.1 Å thick, with its lowest 57% of atoms held and Al outermost. In rev-vdW-DF2 it had the lowest surface energy of 23 endings of 9 low-index faces that aren't polar, each in its smallest cell, at chemical potentials midway between those of the film's equilibria with its two neighbouring solids. In rev-vdW-DF2's tests of this slab with Cl, CO and an adatom, a finer k-mesh than the energies' moved an energy of adsorption by up to 0.03 eV (1.9%), a wider cell (where the site was the same) by 0.007 eV (0.5%), and more held layers by 0.07 eV (4.5%), where the percentages are of those energies' mean size.", "method": "Plane-wave PAW DFT in our DFT code. rev-vdW-DF2 made the structures and vibrations, from starts that learned potentials proposed, and r²SCAN+rVV10, optB88-vdW and RPBE are single points on those structures. optB88-vdW is close kin to rev-vdW-DF2, so their agreement shows little, and RPBE has no dispersion, so it binds large fragments too weakly. A star marks what is adsorbed. Each fragment is alone in its cell on a clean face, where a film that grows is crowded and rough. Energies are electronic, with no zero-point energy unless they say so. The slab is Al66Ti18, with its lowest 48 atoms held, in a cell of 1.40 nm² by 27.5 Å, with a dipole correction. Its k-mesh is 2×2 shifted for structures and 3×3 shifted for energies, which are extrapolated from a Gaussian smearing of 0.2 eV. Each energy had a search for lower electronic states. rev-vdW-DF2's also tested for a magnet, and the other methods have spin only where it found one. Wavenumbers are with the slab held still, so by the reduced mass the stretch of a bond to one of its atoms is too low, by up to about half where that atom is much the lighter. Reactants and products are each at their lowest found, and apart, from runs that aren't among those timed here. Atoms count as bonded within 1.22 times the sum of their covalent radii plus 0.1 Å, and hollows of different stacking aren't told apart.", "search": "The learned potential PET-MAD began 18 scans and 40 guesses with the bonds half made, and refined the lowest, which it also tried at 24 other places. Another learned potential climbed from 32 copies of the lowest tops. DFT tried 2 of the lowest paths, and a lower one may exist. Moves between sites and conformers are taken to be faster than the step. One calculator jumped between all these structures, which is the likely cause of any warning on its trajectory's energy.", "known_errors": ["Against 15 barriers of small molecules on Ru, Rh, Ir and NiAl, derived from measurements (three are those of functionals that match molecular beams, one of them RPBE), the mean absolute error was 0.41 eV (46% of the mean size) in rev-vdW-DF2, 0.50 (55%) in r²SCAN+rVV10, 0.35 (39%) in optB88-vdW and 0.16 (18%) in RPBE. On average rev-vdW-DF2 put the 7 from the gas 0.56 eV (77%) too low, the 5 splittings on the surface 0.29 eV (31%) too low and the 3 recombinations 0.28 eV (22%) too high. In rev-vdW-DF2, 29 differences between them of over 0.2 eV (0.87 on average) were 58% off, and 86% had the right sign. So rev-vdW-DF2 missed our pass mark (0.2 eV and 25%, with differences under 50% off and 85% right in sign). RPBE met it. Trends between faces are barely tested. No measured case had a halogen, a precursor or a large ligand, or was on Mo or a silicide.", "In all 26 whole reactions that were checked against tabulated enthalpies (of metal halides, carbonyls and RuO₄), all four methods put the way from the gaseous precursor to the film too far uphill, by a mean 1.6 to 1.9 eV a molecule (47% to 57% of the mean size). Their spread doesn't show this error, and how it's shared among the steps is unknown.", "A random 162 steps were searched again on PET-MAD alone, about three times as hard and from another seed. In rev-vdW-DF2 its top was over 0.1 eV lower (about 14% of a typical barrier) in 24, and that much higher in 11. Only 10 of the lower ones were converged saddles that lead to the products, and those were at most 0.5 eV lower.", "As a test of the program alone, VASP made r²SCAN+rVV10 single points on the same structures for 1099 steps of smaller fragments without spin. Its barriers differed from our DFT code's by a mean 0.004 eV (0.6% of their mean size), and by at most 0.03."], "outcome": "The top is a saddle that was converged on DFT's forces, with a negative curvature along its mode. DFT relaxations from its two sides gave the structures before and after it. Those could stop at 0.05 eV/Å, so either may be a shelf and no true minimum.", "top_above_the_reactants_eV": {"rev-vdW-DF2": 0.14, "r²SCAN+rVV10": 0.07, "optB88-vdW": 0.2, "RPBE": 0.13, "range": "0.13 eV, 96% of their mean size (0.13 eV without RPBE)"}, "reaction_energy_eV": {"rev-vdW-DF2": 0.1, "r²SCAN+rVV10": 0.11, "optB88-vdW": 0.13, "RPBE": 0.07, "range": "0.06 eV, 59% of their mean size (0.03 eV without RPBE)", "signs": "agree"}, "rates": {"about": "By transition-state theory, at kT/h over the highest in free energy of the top and the two sides, with no tunnelling, diffusion or count of equivalent paths. Where two fragments meet, a constant is per site, and is to be multiplied by both coverages. The adsorbate's atoms vibrate harmonically on a rigid slab, with imaginary modes and those under 50 cm⁻¹ raised to that, which understates the entropy of what is loosely bound.", "°C": [200, 300, 400], "forward": {"rev-vdW-DF2_zero_point_change_to_the_top_eV": -0.04, "rev-vdW-DF2_prefactor_over_the_top_at_300_°C_per_s": "1.5e+12", "log10_rate_constant_per_s": {"rev-vdW-DF2": [11.2, 11.4, 11.5], "r²SCAN+rVV10": [11.7, 11.9, 12.0], "optB88-vdW": [10.4, 10.8, 11.0], "RPBE": [11.2, 11.4, 11.5], "range": [1.3, 1.1, 1.0], "range_without_RPBE": [1.3, 1.1, 1.0]}}, "backward": {"rev-vdW-DF2_zero_point_change_to_the_top_eV": -0.03, "rev-vdW-DF2_prefactor_over_the_top_at_300_°C_per_s": "3.1e+12", "log10_rate_constant_per_s": {"rev-vdW-DF2": [12.4, 12.4, 12.5], "r²SCAN+rVV10": [13.0, 13.1, 13.0], "optB88-vdW": [12.1, 12.2, 12.2], "RPBE": [12.1, 12.2, 12.3], "range": [0.9, 0.9, 0.8], "range_without_RPBE": [0.9, 0.9, 0.8]}}}, "in_rev-vdW-DF2": {"apart": {"AlH(CH3)2I*": "Al to 2 Al and 1 Ti; H to 1 Ti; I to 2 Al", "Al(CH3)2I*": "Al to 4 Al and 1 Ti; I to 2 Al", "H*": "H to 2 Al and 1 Ti"}, "along_the_path": {"before": {"eV_against_the_top_on_the_structures_mesh": -0.01, "parting_Al1–H10_Å": 1.93, "bonded": "Al to 2 Al and 1 Ti; C to 1 Al; H to 1 Al and 1 Ti; I to 1 Al"}, "top": {"eV_against_the_top_on_the_structures_mesh": 0.0, "parting_Al1–H10_Å": 2.17, "bonded": "Al to 2 Al and 1 Ti; C to 1 Al; H to 1 Al and 1 Ti; I to 1 Al"}, "after": {"eV_against_the_top_on_the_structures_mesh": 0.0, "parting_Al1–H10_Å": 2.33, "bonded": "Al to 2 Al and 1 Ti; C to 1 Al; H to 2 Al and 1 Ti; I to 1 Al"}}, "at_the_top": {"bonds_to_the_slab_Å": {"Al1–Al(s)": [2.6, 2.98], "Al1–Ti(s)": [2.78], "C6–Al(s)": [2.17], "H10–Ti(s)": [1.86], "H10–Al(s)": [1.91], "I11–Al(s)": [2.81]}, "own_bonds_Å": {"Al1–C2": 1.98, "Al1–C6": 2.25, "Al1–I11": 2.9}, "bader_charge_e": -1.7, "bader_charges_e": {"Al1": 1.41, "C2": -0.71, "C6": -0.89, "I11": -0.7}, "work_function_eV": {"clean": 4.3, "with_it": 4.33}, "d_band_centre_of_the_bonded_atoms_when_clean_eV": 1.23, "largest_move_of_a_slab_atom_Å": 0.18, "wavenumbers_cm-1": "38i 34 40 77 83 124 147 150 159 168 208 238 277 376 548 603 629 643 668 688 1175 1195 1278 1377 1381 1395 1397 2906 2911 2958 2983 2995 2997", "structure_Å": "Al1 0.00 0.00 1.55; C2 -0.37 1.26 3.02; H3 0.35 2.11 3.02; H4 -1.38 1.69 2.95; H5 -0.28 0.76 4.00; C6 -1.24 -1.72 2.30; H7 -1.36 -2.82 2.27; H8 -2.22 -1.29 2.58; H9 -0.55 -1.57 3.15; H10 1.56 0.70 0.21; I11 2.35 -1.24 2.70; Ti(s) 0.38 0.35 -1.18; Al(s) -1.07 -1.90 0.15; Al(s) 1.75 -1.89 0.03; Al(s) 1.70 2.59 -0.04"}}, "notes": ["In r²SCAN+rVV10 the top lies below the reactants or the products, so the barrier is only the rise to the higher of those."], "run_times": ["a search for a fragment's poses with the learned potential PET-MAD (95 atoms): 582 s on 16 vCPUs (AMD EPYC).", "a search for a step's saddles with the learned potential PET-MAD (95 atoms): 1,292 s on 16 vCPUs (AMD EPYC).", "rev-vdW-DF2 search for a saddle and its ends in our DFT code, with the learned potential PET-MAD choosing the steps, 2 runs (95 atoms): 205 to 266 s each on 16 vCPUs (AMD EPYC).", "rev-vdW-DF2 relaxation of a slab in our DFT code (84 atoms): 22 s on 16 vCPUs (AMD EPYC).", "rev-vdW-DF2 single point on a slab in our DFT code, with a search for lower electronic states, 3 runs (84 to 95 atoms): 15 to 234 s each on 16 vCPUs (AMD EPYC).", "r²SCAN+rVV10 single point on a slab in our DFT code, with a search for lower electronic states, 2 runs (84 to 95 atoms): 85 to 134 s each on 16 vCPUs (AMD EPYC).", "optB88-vdW single point on a slab in our DFT code, with a search for lower electronic states, 2 runs (84 to 95 atoms): 29 to 171 s each on 16 vCPUs (AMD EPYC, Intel Xeon).", "RPBE single point on a slab in our DFT code, with a search for lower electronic states, 2 runs (84 to 95 atoms): 21 to 131 s each on 16 vCPUs (AMD EPYC, Intel Xeon).", "searches for saddles and their ends with a learned potential, and not DFT (95 atoms): 24 s on one shared H100.", "rev-vdW-DF2 force constants of an adsorbate by finite differences in our DFT code, 2 runs (95 atoms): 570 to 584 s each on 16 vCPUs (AMD EPYC, Intel Xeon)."]}